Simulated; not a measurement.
{"formula": "Na2SrI2Br2", "space_group": "C2/m", "property": "refractive index and optical absorption", "method": {"name": "r²SCAN+rVV10 by independent particles, moved to HSE06's gap, without excitons, local fields, phonons or spin–orbit coupling", "program": "dft", "known_error": "In our tests on 54 crystals with direct gaps over 1.2 eV, it missed the refractive index measured below the gap by 3% on average, while Abbe numbers were about a quarter too high, and absorption near the edge was often only half the measured."}, "notes": ["If p, d or f levels of I form a band edge, spin–orbit coupling mixes them, which can shrink the spread between polarisations.", "The onsets rest on HSE06's gap, which is too narrow in such halides, and leave out excitons, which lower a real edge and so take back part of that error. In our tests on five, that gap lay from 1.5 eV under the measured edge of absorption to 0.3 above it.", "The remaining notes are on the crystal's structure and ground state.", "The gap of a halide in r²SCAN+rVV10 is typically 25 to 35% too narrow, by our tests.", "With spin–orbit coupling a gap in r²SCAN+rVV10 is usually too narrow, so it needn't be nearer the real one than the gap without."], "caution": "Some of these results are doubtful; see the notes after them.", "structure": {"cell": {"a": 15.817, "b": 4.437, "c": 7.489, "beta": 112.27}, "sites": [["Na", "4i", 0.2699, 0, 0.277], ["Sr", "2a", 0, 0, 0], ["I", "4i", 0.1191, 0, 0.4555], ["Br", "4i", 0.3641, 0, 0.005]], "relaxed_in": "r²SCAN+rVV10", "starting_structure": "a calculated one from the Alexandria database"}, "values": {"refractive_index_at_long_wavelengths": 1.79, "electronic_permittivity": 3.21, "refractive_index_at_589_nm": 1.83, "refractive_index_at_589_nm_by_polarisation": {"along b": 1.82, "at 21° from a": 1.82, "at 43° from c": 1.87}, "birefringence_at_long_wavelengths": 0.045, "birefringence_at_589_nm": 0.052, "abbe_number": 27, "onset_of_direct_absorption_at_1_per_μm_eV": 4.48, "onset_above_band_gap_eV": 0.22, "onset_of_direct_absorption_at_10_per_μm_eV": 5.53, "direct_absorption_at_589_nm_per_μm": 0, "efficiency_of_an_ideal_solar_cell_0.5_μm_thick_by_direct_absorption_percent": 0.0}, "ground_state": {"method": "r²SCAN+rVV10", "program": "dft", "energy_above_hull_meV_per_atom": 75, "magnetic_order": "none"}, "notes_on_the_results": {"notes": ["Every transition is moved up by 0.42 eV, which makes the least direct gap 4.28 eV, as in HSE06. That is also its band gap, to within 0.02 eV.", "The transition across r²SCAN+rVV10's least direct gap, at Γ, is allowed: its Kane energy 2|p|²/m is 1.15 eV, as a mean over polarisations.", "Some polarisation reaches 1 per μm at 4.32 eV, and at 4.84 eV all of them do, a spread of 0.52 eV. The first polarisation lies at 16° from a and the last at 50° from c, 78° apart.", "Up to 11 eV, the mean ε₂, smoothed by 0.1 eV, has a peak of 5.7 at 8.2 eV.", "Spin–orbit coupling, which is left out, narrows the least direct gap by 0.28 eV, and may move the onsets by as much.", "The remaining notes are on the crystal's structure and ground state.", "The crystal's relaxation moved far from the starting structure.", "The crystal's relaxation began in space group P-1 with 7 atoms in the primitive cell, and ended within 0.03 Å of the higher symmetry of space group C2/m."]}, "run_times": {"this_property": ["HSE06 single point with band energies (7 atoms, 40 k-points, bands at 8 k-points): 24 s on 16 vCPUs (Intel Xeon).", "r²SCAN+rVV10 single point with independent-particle optics (7 atoms, 84 k-points, 85 bands, k·p interpolation between the k-points): 95 s on 4 vCPUs (Intel Xeon).", "r²SCAN+rVV10 single point with independent-particle optics (7 atoms, 84 k-points, 1 k-point for the optics, 25 empty bands): 46 s on 4 vCPUs (Intel Xeon).", "Together these used 16 vCPU-minutes."]}}